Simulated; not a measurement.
{"formula": "MoNi4Pt4", "space_group": "I4/mmm", "property": "magnetic moments under pressure", "method": {"name": "r²SCAN, from cells of slightly less and more volume with the shape and atoms relaxed, at 0 K", "program": "dft", "known_error": "In our tests of r²SCAN on three strongly magnetic metals, the net moment's fall with pressure was within 12% of the measured one in two of them, but three times too small in YFe₂, and in 29 crystals whose d ln m/d ln V was 1 or more, another meta-GGA found no magnetic order in half, and typically differed by a factor of two in the rest."}, "notes": ["The values leave out spin–orbit coupling.", "The remaining notes are on the crystal's structure and ground state.", "r²SCAN can give a metal moments that are too large, or that the real one lacks, and can choose the wrong order."], "caution": "The crystal's structure or ground state is in some doubt; see the notes after the results.", "structure": {"cell": {"a": 7.989, "c": 3.776}, "sites": [["Mo", "2a", 0, 0, 0], ["Ni", "8i", 0.3393, 0, 0], ["Pt", "8h", 0.3334, 0.3334, 0]], "relaxed_in": "r²SCAN", "starting_structure": "a calculated one from the Alexandria database"}, "values": {"log_moment_slope_with_log_volume": 4.06, "hydrostatic_bulk_modulus_GPa": 234}, "ground_state": {"method": "r²SCAN", "program": "dft", "energy_above_hull_meV_per_atom": 110, "magnetic_order": "ferromagnetic", "kind_of_order_is_decided_in_this_method": false}, "notes_on_the_results": {"notes": ["With 2% less and more volume (steps of 0.02 in ln V), and the shape and atoms relaxed, in the same magnetic order, the pressure changes by +4.93 and −4.42 GPa, which is a bulk modulus of 234 GPa. Each 1% of volume changes a by 0.38% and c by 0.24%.", "The integral of the spin density's size, which is 0.39 μB per atom, changes by −8.67% when squeezed and by +7.58% when stretched, so d ln m/d ln V is 4.06. The net moment changes by −0.268 and +0.227 μB per formula unit.", "The remaining notes are on the crystal's structure and ground state.", "The magnetic order is undecided, since the lowest states are too close to rank with confidence."]}, "run_times": {"this_property": ["r²SCAN relaxation in a fixed cell, 5 runs (9 atoms, 1,029 k-points, spin-polarised): from 19 s (1 step) to 45 s (2 steps) on 16 vCPUs (Intel Xeon), summing to 2.9 min."]}}